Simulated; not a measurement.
{"formula": "RbTlSb", "space_group": "C2/m", "property": "band gap", "method": {"name": "HSE06, without phonons or spin–orbit coupling, but for the values that name the coupling", "program": "dft", "known_error": "In our tests HSE06 closed several narrow gaps, of up to 0.3 eV, and an optical one of 0.75 eV. A zero can also be false where the real crystal has a lower symmetry."}, "structure": {"cell": {"a": 12.744, "b": 5.14, "c": 8.587, "beta": 129.01}, "sites": [["Rb", "4i", 0.0635, 0, 0.3252], ["Tl", "4i", 0.3231, 0, 0.2233], ["Sb", "4i", 0.3521, 0, 0.8784]], "relaxed_in": "r²SCAN+rVV10", "starting_structure": "a calculated one from the Alexandria database"}, "values": {"band_gap_eV": 0.0, "band_gap_with_spin_orbit_eV": 0.0}, "ground_state": {"method": "r²SCAN+rVV10", "program": "dft", "energy_above_hull_meV_per_atom": 20, "band_gap_eV": 0.0, "band_gap_with_spin_orbit_eV": 0.0, "magnetic_order": "none"}, "notes_on_the_results": {"notes": ["The valence and conduction bands overlap, by at least 0.48 eV.", "When HSE06 is made self-consistent with spin–orbit coupling, any gap is still under 0.05 eV."]}, "run_times": {"this_property": ["HSE06 single point with band energies (6 atoms, 72 k-points, bands at 9 k-points): 17 s on 16 vCPUs (Intel Xeon).", "HSE06+SOC single point with band energies (6 atoms, 72 k-points, bands at 1 k-point): 98 s on 16 vCPUs (Intel Xeon).", "Together these used 31 vCPU-minutes."]}}